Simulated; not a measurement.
{"formula": "BeP2O6", "space_group": "C222_1", "property": "electric field gradients and quadrupole couplings", "method": {"name": "r²SCAN", "program": "dft", "known_error": "In our tests on 74 crystals, 83 quadrupole couplings of various elements lay typically 10% from the measured ones, and within 25% four times in five, though small ones can be far off."}, "notes": ["The gradients are for atoms at rest. Vzz is the tensor's principal value of largest size. A coupling is the size of eQVzz/h, for the isotope's tabulated quadrupole moment Q (Stone, IAEA, INDC(NDS)-0833, 2021). A site's number counts its element's sites in the structure's order.", "The remaining notes are on the crystal's structure and ground state.", "A real form can lie above another if it is made at high pressure or temperature. DFT can also misrank two forms, as r²SCAN puts rutile above anatase, and hcp Co above bcc.", "The gap in r²SCAN is typically 20 to 30% too narrow, by our tests."], "caution": "Some of these results are doubtful; see the notes after them.", "values": {"sites": {"Be": {"Vzz_1e21_V_per_m2": 0.064, "asymmetry": 0.28, "isotope": "9Be", "quadrupole_coupling_size_MHz": 0.082, "highest_NQR_line_MHz": 0.042}, "P1": {"Vzz_1e21_V_per_m2": -5.92, "asymmetry": 0.8}, "P2": {"Vzz_1e21_V_per_m2": -6.27, "asymmetry": 0.68}, "P3": {"Vzz_1e21_V_per_m2": -6.47, "asymmetry": 0.48}, "O1": {"Vzz_1e21_V_per_m2": 10.2, "asymmetry": 0.07, "Vzz_axis": "towards a neighbouring P", "isotope": "17O", "quadrupole_coupling_size_MHz": 6.29, "highest_NQR_line_MHz": 1.89}, "O2": {"Vzz_1e21_V_per_m2": 9.87, "asymmetry": 0.06, "Vzz_axis": "towards a neighbouring P", "isotope": "17O", "quadrupole_coupling_size_MHz": 6.11, "highest_NQR_line_MHz": 1.83}, "O3": {"Vzz_1e21_V_per_m2": 14.2, "asymmetry": 0.25, "Vzz_axis": "at 20° to its shortest bond (to P)", "isotope": "17O", "quadrupole_coupling_size_MHz": 8.77, "highest_NQR_line_MHz": 2.6}, "O4": {"Vzz_1e21_V_per_m2": 10.1, "asymmetry": 0.04, "Vzz_axis": "towards a neighbouring P", "isotope": "17O", "quadrupole_coupling_size_MHz": 6.24, "highest_NQR_line_MHz": 1.87}, "O5": {"Vzz_1e21_V_per_m2": 13.5, "asymmetry": 0.43, "Vzz_axis": "at 25° to its shortest bond (to P)", "isotope": "17O", "quadrupole_coupling_size_MHz": 8.38, "highest_NQR_line_MHz": 2.43}, "O6": {"Vzz_1e21_V_per_m2": 10.3, "asymmetry": 0.1, "Vzz_axis": "along its bonds to Be and P", "isotope": "17O", "quadrupole_coupling_size_MHz": 6.41, "highest_NQR_line_MHz": 1.92}}}, "structure": {"cell": {"a": 10.16, "b": 9.907, "c": 9.063}, "sites": [["Be", "8c", 0.0948, 0.2391, 0.0432], ["P", "4a", 0.9123, 0, 0], ["P", "4b", 0, 0.4446, 0.25], ["P", "8c", 0.2332, 0.3778, 0.7899], ["O", "8c", 0.015, 0.1295, 0.5085], ["O", "8c", 0.0242, 0.3713, 0.1098], ["O", "8c", 0.1173, 0.4559, 0.7112], ["O", "8c", 0.1834, 0.2829, 0.9034], ["O", "8c", 0.1867, 0.0002, 0.3632], ["O", "8c", 0.1856, 0.1795, 0.1706]], "relaxed_in": "r²SCAN", "starting_structure": "a measured one from the Crystallography Open Database"}, "ground_state": {"method": "r²SCAN", "program": "dft", "energy_above_hull_meV_per_atom": 11, "magnetic_order": "none"}, "notes_on_the_results": {"notes": ["By Löwdin's projections, O3's p orbital along the axis of Vzz holds 1.47 electrons, and the two across it 1.81 each on average; O5's p orbital along the axis of Vzz holds 1.47 electrons, and the two across it 1.80 each on average; O6's p orbital along the axis of Vzz holds 1.53 electrons, and the two across it 1.78 each on average. These counts move charge from anions to cations, so they compare only between sites with like neighbours, and to about 0.03 electron. In our tests such counts followed large changes of a gradient, but not always those of about 10%.", "Where the asymmetry is near 1, Vzz's sign and axis say little.", "The remaining notes are on the crystal's structure and ground state.", "The crystal lies 11 meV per atom above another structure of this formula, a measured one (COD 1007017) in space group P2_1/c."]}, "run_times": {"this_property": ["r²SCAN single point with electric field gradients (36 atoms, 96 k-points): 14 s on 16 vCPUs (AMD EPYC).", "r²SCAN single point (36 atoms, 96 k-points): 20 s on 16 vCPUs (AMD EPYC).", "Together these used 9.1 vCPU-minutes."]}}